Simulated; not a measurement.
{"formula": "Pb5S2I6", "space_group": "C2/m", "property": "the gap in a hybrid that is tuned to an exact condition in this crystal", "method": {"name": "an optimally tuned hybrid, starting from the crystal as relaxed in r²SCAN+rVV10", "program": "Our DFT code; Quantum ESPRESSO 7.5 and the patched development version 8.0dev_s227 for the tuning; Wannier90 4.0.3", "run_in": "an optimally tuned hybrid with spin–orbit coupling", "in_general": "It is a PBE-based variant of Wing et al.'s hybrid (arXiv:2012.03278). Exact exchange has a share 1/ε∞ at long range. At short range it is tuned until removing an electron from a valence Wannier function costs its level's depth. Elements beyond Ni bring spin–orbit coupling. On 16 simple solids' measured cells, ours missed measured gaps by 0.13 eV on average, 0.4 at worst, allowing for omitted zero-point motion. Quantum ESPRESSO gives the energies, Wannier90 the function, pydefect the images' term and our DFT code the bands. Our own scripts find the share and the function's level and spread, and take spin–orbit coupling and off-mesh edges from a simpler hybrid.", "caveats": ["With r²SCAN's permittivity in place of a hybrid's, this version's gaps lay 0.1 eV under the published method's on average in 16 solids, and 0.3 eV under at most."]}, "notes": ["The crystal as relaxed in r²SCAN+rVV10 was calculated, with no atom moved, in a hybrid based on PBE whose share of exact exchange changes smoothly with the distance between electrons, from one value to another, and is half-way at 1.3 Å. That distance, set by a range parameter of 0.2 per bohr, is held fixed. Quantum ESPRESSO and Wannier90 tuned the share, and our DFT code gave the bands.", "None of the solids behind this hybrid's stated error has an element beyond Ba, so its error here may be larger."], "structure": {"cell": {"a": 14.4, "b": 4.451, "c": 14.642, "beta": 98.04}, "sites": [["Pb", "2a", 0, 0, 0], ["Pb", "4i", 0.127, 0, 0.4637], ["Pb", "4i", 0.216, 0, 0.7606], ["S", "4i", 0.281, 0, 0.5951], ["I", "4i", 0.1193, 0, 0.2036], ["I", "4i", 0.3633, 0, 0.0645], ["I", "4i", 0.4268, 0, 0.3557]], "relaxed_in": "r²SCAN+rVV10", "starting_structure": "a measured one from the Crystallography Open Database"}, "values": {"band_gap_by_the_optimally_tuned_hybrid_in_eV": 2.42, "excess_of_the_least_direct_gap_over_the_band_gap_by_the_optimally_tuned_hybrid_in_eV": 0.05, "tuned_share_of_exact_exchange_at_short_range_in_%": 40.1, "spread_of_the_Wannier_function_that_it's_tuned_on_in_Å²": 2.62}, "notes_on_the_results": {"notes": ["At long range the share is 14.3%, the inverse of the electronic permittivity, which by perturbation theory in r²SCAN is 6.99, the mean of the principal values 6.55, 6.85 and 7.58.", "The share at short range was tuned on a Wannier function of the topmost isolated valence bands (24 per formula unit). Of the functions nearest to I, which make up 76% of the levels near the valence top, it had the highest mean level in a first trial. Its centre is at I, and its spread is 2.62 Å².", "In exact theory, taking an electron out of the highest filled level costs just that level's depth. A solid's bands are too spread out to show whether a hybrid obeys this, so it is asked of the function. In a cell of 39 atoms, with 0.25 eV added for the hole's periodic images, taking the electron out cost 0.25 eV more than the depth at a share of 26%, and 0.02 eV more than the depth at a share of 39%. A straight line through those gives the tuned share, 40.1%. An error of a tenth in the images' term would move that by 1.4 points.", "Band gap in the tuned hybrid, with spin–orbit coupling: 2.42 eV, indirect, from the zone-boundary point k = (1, 0, 0) to the zone-boundary point k = (1, 0, −0.5). At their nearest, the two edges' k-points lie 0.22 Å⁻¹ apart. The least direct gap is 2.47 eV, at the zone-boundary point k = (1, 0, 0). Without the coupling the band gap is 2.96 eV, and direct. The change that the coupling makes was found on a coarser k-mesh. Here k is in the reciprocal axes of the conventional cell."]}, "run_times": {"this_calculation": ["Our DFT code, r²SCAN DFPT permittivity and Born charges with their ground state (13 atoms, 40 k-points, further k-points of its own for the field's response): 62 s on 16 vCPUs (Intel Xeon).", "pydefect, image-charge correction: 2 s on 4 vCPUs (Intel Xeon).", "Our DFT code, PBE-based global hybrid single point with band energies, 2 runs (13 atoms): 2.8 min (15 k-points, bands at 7 k-points) and 3.5 min (24 k-points, bands at 5 k-points) on 16 vCPUs (Intel Xeon).", "Our DFT code, range-separated hybrid single point, 2 runs (13 atoms): 61 s (15 k-points) and 2.5 min (24 k-points) on 16 vCPUs (Intel Xeon).", "Our DFT code, r²SCAN+SOC single point with band energies (13 atoms, 15 k-points, with a search for the band edges over many further k-points): 23 s on 16 vCPUs (Intel Xeon).", "Our DFT code, PBE-based global hybrid+SOC single point with band energies (13 atoms, 15 k-points, bands at 2 k-points): 6.9 min on 32 vCPUs (Intel Xeon)."]}}